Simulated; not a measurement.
{"formula": "Ca2IrGa6", "space_group": "C2/m", "property": "plasma frequency and Fermi velocity", "method": {"name": "r²SCAN", "program": "The DFT code and BoltzTraP2 26.3.1", "known_error": "In our tests on 28 metals, its plasma frequencies missed the measured ones by 13% in the median and were mostly too high, most of all in the magnets Fe and FeSn, at 1.7 and 2.6 times the measured."}, "notes": ["BoltzTraP2 interpolated the bands from 889 irreducible k-points. The sums over the Fermi surface are at 300 K, without spin–orbit coupling. The plasma frequency is Drude's, unscreened. All electrons are taken to have one mean free path λ, which isn't calculated. Correlations that make electrons heavier are left out."], "structure": {"cell": {"a": 10.078, "b": 5.736, "c": 6.025, "beta": 105.99}, "sites": [["Ca", "4i", 0.352, 0, 0.1439], ["Ir", "2a", 0, 0, 0], ["Ga", "4i", 0.1193, 0, 0.6823], ["Ga", "8j", 0.131, 0.2719, 0.3313]], "relaxed_in": "r²SCAN", "starting_structure": "a calculated one from the Alexandria database"}, "values": {"plasma_frequency_eV": 3.58, "rms_fermi_velocity_1e5_m_per_s": 5.99, "resistivity_times_mean_free_path_1e-16_ohm_m2": 24.6, "lowest_plasma_frequency_eV": 3.27, "highest_plasma_frequency_eV": 3.8, "resistivity_times_mean_free_path_along_best_axis_1e-16_ohm_m2": 23.1, "resistivity_times_mean_free_path_along_worst_axis_1e-16_ohm_m2": 27.9}, "ground_state": {"method": "r²SCAN", "program": "dft", "energy_above_hull_meV_per_atom": 65, "magnetic_order": "none"}, "notes_on_the_results": {"notes": ["The plasma frequency is 3.80 eV along b, 3.64 at 2° from [10−1] and 3.27 at 27° from [101], with a root mean square of 3.58. On their own k-mesh, these sums have 0.25 states per eV and atom at the Fermi level.", "The resistivity times λ is 23.1 × 10⁻¹⁶ Ω m² along b, 23.4 at 12° from [10−1] and 27.9 at 17° from [101], with a harmonic mean of 24.6."]}, "run_times": {"this_property": ["r²SCAN single point with band energies, 5 runs (9 atoms, 288 k-points): from 14 s (bands at 129 k-points) to 22 s (bands at 889 k-points) on 16 vCPUs (AMD EPYC), summing to 89 s.", "BoltzTraP2, band interpolation and Boltzmann transport, 3 runs (9 atoms, 4 bands): from 4 s (129 irreducible k-points) to 6 s (889 irreducible k-points) on 4 vCPUs (Intel Xeon), summing to 15 s.", "Together these used 25 vCPU-minutes."]}}